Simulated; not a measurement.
{"material": "amorphous SiO₂/largely crystalline HfO₂ with an oxide layer of 75% Mo and 25% Ba", "family": "dipole layers between amorphous silica and largely crystalline hafnia", "design": {"dopant": "Mo", "codopant": "Ba", "share": 25}, "added_cations_1e14_per_cm2": {"Ba": 1.81, "Mo": 5.44}, "method": "Learned potentials made this structure. NEP89 quenched the two films, and PET-MAD relaxed them, and then, with every mass set to 25 u, melted the middle of the stack at 5000 K, held it at 3200 K for 4.5 ps, cooled it to 1400 K in 9 ps and then to 100 K, and relaxed it. r²SCAN at 500 eV (PAW, Γ point, dipole correction) then relaxed it for up to 12 steps, towards 0.12 eV/Å. Atoms tagged 0 stayed where the potentials put them, and those tagged 2 moved as one body. The undoped stacks' and crystalline oxides' values were calculated beforehand in the DFT code, with the same PAW files. A threshold shift is the vacuum step of a blank, which is the same stack with a layer of HfO₂, less this stack's.", "check_against_measurements": "This method missed its check: for six elements, differences between mean shifts were 0.32 V off, where 0.25 was allowed and predicting no change gives 0.44. That supports a large change's direction, and not its size. The other quantities are unchecked. No measured shift was compared for Ba. No measured shift was compared for Mo.", "limits": "There is no silicon channel, gate metal or fixed charge, and the layer was put at the interface by hand. The potentials have no explicit long-range electrostatics. PET-MAD's energies favour large dipoles more than r²SCAN's do, so it probably exaggerates differences between layers. The slab's free faces can set its gap. The melt's height is fixed by an assumed volume for each oxide, which the added thickness mostly repeats.", "note": "This is one small glass. Its step scatters from glass to glass by 0.6 to 1.2 V, depending on the layer, so only the mean of many is a prediction. A state's shares are as the DFT code divides it among the atoms, and another division would give other shares.", "zero_of_the_shifts": "The blank only adds HfO₂ to HfO₂, which should shift nothing, yet its vacuum step lies 0.26 ± 0.05 V from that of the stack with no layer, for an unknown cause. So the zero of these shifts is unsure by about that much, and those from the blank were mostly more negative than the measured ones.", "threshold_shift_of_all_cells_V": {"mean": -0.727, "standard_error": 0.089, "cells": 125, "mean_from_the_stack_with_no_layer": -0.458}, "r2SCAN": {"vacuum_step_hafnia_less_silica_eV": 0.247, "slab_gap_eV": 2.167, "highest_filled_state_shares": {"Si": 0.0, "O": 0.93, "Hf": 0.06, "Mo": 0.0, "Ba": 0.0}, "lowest_empty_state_shares": {"Si": 0.01, "O": 0.42, "Hf": 0.0, "Mo": 0.57, "Ba": 0.0}, "threshold_shift_V": -2.088, "largest_force_left_eV_per_angstrom": 0.075, "dopants": {"Ba": {"effective_coordination_number": 7.21, "oxygen_bond_angstrom": 2.764, "share_of_its_oxygens_on_Si": 0.25, "share_of_its_oxygens_on_Hf": 0.56}, "Mo": {"effective_coordination_number": 3.88, "oxygen_bond_angstrom": 1.781, "share_of_its_oxygens_on_Si": 0.12, "share_of_its_oxygens_on_Hf": 0.52}}, "Si_O_Si_bridges": 44, "oxygens_on_one_Si": 8, "O_O_bonds": 0}, "structure_from_the_learned_potentials": {"cell_angstrom": [10.5, 10.5, 31.0], "elements": "Si O O O O Si Si O O O Si O Si O O Si Si O Si Si O O O O O O O Si O O Si O O O O O O O Si O Si Si O O Si O Si O O O O Si O O O O Si O O O Si O O Si O O Si O O Si Si Si O O O O Hf O O Hf Hf O O O O O Hf O O O O O Hf O O O Hf O O O O O O Hf O O Hf Hf Hf O O O O O Hf O O Hf Hf Hf O O Hf O O Hf O O O O Hf Hf O O Hf O Hf O Hf Hf O Hf Hf O O Mo O Ba O O Mo Mo Mo O O O O Mo O Mo O O O O O O O O O Ba O O", "tags": "1111101001001000110101010100110100111100100110101001001000011110010110111121112112111211121211222122111121221212211111122222212121221122221222221111111111111111111111111111", "positions_angstrom": [[4.229, 4.254, 13.31], [9.223, 8.236, 13.382], [0.518, 6.173, 13.11], [4.09, 7.542, 12.061], [4.705, 3.456, 11.966], [1.683, 9.349, 6.186], [9.595, 6.018, 9.685], [3.358, 4.165, 8.782], [4.925, 0.256, 5.944], [0.459, 3.625, 12.324], [9.61, 0.079, 6.371], [5.833, 0.377, 8.411], [4.735, 1.942, 11.34], [0.012, 7.313, 9.063], [5.95, 8.423, 5.614], [5.747, 9.278, 8.68], [8.626, 3.189, 10.069], [1.4, 1.826, 14.282], [7.364, 8.308, 6.458], [7.492, 1.164, 11.909], [2.105, 6.207, 8.03], [7.66, 4.228, 10.99], [8.967, 1.576, 6.192], [4.455, 0.826, 12.49], [4.511, 8.769, 7.735], [5.228, 8.798, 10.141], [7.072, 8.589, 8.042], [4.584, 9.181, 6.141], [8.818, 2.043, 11.295], [2.479, 8.408, 10.246], [1.116, 0.447, 8.491], [1.746, 0.206, 19.587], [8.209, 4.13, 6.883], [3.106, 8.949, 5.463], [6.576, 6.523, 11.737], [8.434, 5.644, 13.403], [2.7, 4.732, 13.084], [2.194, 9.64, 12.533], [8.014, 2.541, 7.115], [8.266, 6.064, 8.783], [5.474, 6.979, 12.828], [0.682, 6.831, 7.658], [0.907, 7.991, 6.58], [10.461, 8.961, 11.297], [3.959, 7.802, 10.45], [1.533, 2.036, 8.476], [9.365, 9.478, 12.357], [8.243, 2.182, 8.686], [1.689, 5.376, 10.689], [2.145, 10.183, 7.498], [6.48, 2.259, 6.707], [1.505, 9.413, 11.086], [10.131, 0.107, 7.928], [10.202, 5.732, 7.002], [6.285, 1.592, 10.902], [7.892, 6.78, 6.289], [8.597, 5.654, 7.233], [3.987, 2.076, 7.516], [8.492, 9.428, 6.051], [9.154, 6.411, 11.159], [9.63, 6.697, 13.866], [3.996, 6.371, 9.75], [9.817, 4.301, 9.664], [5.31, 1.259, 7.148], [0.48, 10.253, 5.492], [3.687, 1.924, 10.101], [3.064, 2.584, 8.714], [1.32, 0.15, 10.062], [6.093, 5.995, 19.388], [2.675, 5.5, 9.349], [1.338, 5.023, 12.29], [7.901, 5.609, 11.842], [7.99, 6.067, 16.928], [0.263, 2.979, 17.972], [1.906, 9.188, 23.723], [7.121, 5.191, 21.912], [4.984, 2.36, 18.362], [8.911, 2.6, 20.004], [8.905, 9.188, 23.722], [5.26, 1.34, 21.353], [0.226, 9.249, 20.067], [3.656, 8.862, 25.536], [2.029, 8.515, 20.954], [10.306, 7.488, 20.819], [3.614, 10.461, 21.785], [1.902, 1.216, 23.522], [8.996, 1.133, 21.345], [6.938, 3.784, 17.923], [5.008, 8.34, 20.669], [5.405, 3.936, 23.722], [3.676, 2.526, 21.711], [8.906, 3.94, 23.725], [3.584, 9.303, 19.891], [8.754, 9.346, 16.375], [3.655, 1.169, 25.476], [0.154, 6.421, 25.486], [3.657, 10.301, 24.005], [3.946, 4.145, 18.415], [7.156, 6.42, 25.481], [1.907, 3.94, 23.72], [7.334, 7.734, 21.563], [3.468, 9.158, 17.738], [3.674, 5.779, 21.795], [5.615, 6.633, 21.42], [0.158, 3.61, 25.535], [3.083, 7.06, 19.336], [5.405, 7.716, 25.112], [0.154, 10.303, 24.006], [5.493, 1.603, 14.778], [7.154, 3.61, 25.537], [4.536, 0.652, 19.445], [0.155, 8.864, 25.535], [8.903, 1.216, 23.525], [0.227, 2.433, 21.755], [1.866, 6.519, 21.269], [6.003, 2.586, 20.001], [0.151, 10.366, 21.841], [0.039, 3.742, 20.255], [8.718, 6.444, 21.484], [8.905, 7.716, 25.112], [8.907, 6.467, 23.528], [3.657, 6.42, 25.484], [5.405, 2.464, 25.111], [5.403, 1.215, 23.525], [0.155, 1.17, 25.478], [2.072, 1.444, 21.474], [7.154, 8.861, 25.536], [1.812, 5.594, 16.972], [5.403, 6.463, 23.528], [0.158, 5.177, 21.834], [8.906, 2.465, 25.111], [1.904, 7.717, 25.116], [4.461, 3.247, 14.537], [3.015, 1.898, 17.357], [0.156, 5.055, 24.012], [5.406, 9.186, 23.72], [3.656, 5.054, 24.01], [7.156, 1.169, 25.482], [4.071, 9.496, 13.377], [7.156, 5.052, 24.01], [1.904, 6.467, 23.531], [1.906, 2.465, 25.108], [7.157, 10.303, 24.008], [3.655, 3.611, 25.535], [4.313, 0.082, 14.994], [1.482, 1.669, 18.167], [9.179, 10.427, 19.713], [0.938, 9.387, 15.267], [5.949, 8.634, 16.438], [0.152, 8.208, 17.988], [2.834, 5.566, 18.317], [10.487, 2.137, 13.4], [7.451, 5.341, 18.481], [5.078, 5.618, 13.607], [9.401, 2.707, 14.558], [7.052, 1.453, 13.446], [5.958, 1.712, 16.694], [9.078, 7.844, 17.19], [3.303, 8.239, 14.914], [4.317, 8.199, 16.49], [0.552, 0.468, 17.25], [7.988, 10.097, 11.751], [8.892, 5.248, 19.613], [1.518, 5.199, 19.657], [10.014, 0.274, 13.173], [1.779, 2.64, 19.82], [4.286, 6.535, 17.098], [9.876, 6.967, 15.439], [5.771, 8.348, 13.594], [8.488, 1.4, 17.651], [8.089, 7.842, 18.607], [7.125, 0.492, 21.836]]}, "structure_after_r2SCAN": {"cell_angstrom": [10.5, 10.5, 31.0], "elements": "Si O O O O Si Si O O O Si O Si O O Si Si O Si Si O O O O O O O Si O O Si O O O O O O O Si O Si Si O O Si O Si O O O O Si O O O O Si O O O Si O O Si O O Si O O Si Si Si O O O O Hf O O Hf Hf O O O O O Hf O O O O O Hf O O O Hf O O O O O O Hf O O Hf Hf Hf O O O O O Hf O O Hf Hf Hf O O Hf O O Hf O O O O Hf Hf O O Hf O Hf O Hf Hf O Hf Hf O O Mo O Ba O O Mo Mo Mo O O O O Mo O Mo O O O O O O O O O Ba O O", "tags": "1111101001001000110101010100110100111100100110101001001000011110010110111121112112111211121211222122111121221212211111122222212121221122221222221111111111111111111111111111", "positions_angstrom": [[4.28, 4.271, 13.254], [9.194, 8.185, 13.294], [0.533, 6.152, 13.048], [4.119, 7.484, 11.997], [4.793, 3.515, 11.887], [1.683, 9.349, 6.186], [9.609, 6.005, 9.67], [3.358, 4.165, 8.782], [4.925, 0.256, 5.944], [0.504, 3.595, 12.265], [9.61, 0.079, 6.371], [5.833, 0.377, 8.411], [4.82, 1.994, 11.29], [0.012, 7.313, 9.063], [5.95, 8.423, 5.614], [5.747, 9.278, 8.68], [8.68, 3.177, 10.037], [1.636, 1.79, 14.065], [7.364, 8.308, 6.458], [7.587, 1.165, 11.821], [2.105, 6.207, 8.03], [7.707, 4.182, 10.952], [8.967, 1.576, 6.192], [4.549, 0.916, 12.473], [4.511, 8.769, 7.735], [5.229, 8.804, 10.138], [7.072, 8.589, 8.042], [4.584, 9.181, 6.141], [8.92, 2.019, 11.218], [2.499, 8.388, 10.176], [1.116, 0.447, 8.491], [1.825, 0.309, 19.212], [8.209, 4.13, 6.883], [3.106, 8.949, 5.463], [6.589, 6.448, 11.629], [8.44, 5.598, 13.361], [2.751, 4.733, 13.006], [2.302, 9.662, 12.434], [8.014, 2.541, 7.115], [8.266, 6.064, 8.783], [5.528, 6.949, 12.741], [0.682, 6.831, 7.658], [0.907, 7.991, 6.58], [10.526, 8.9, 11.29], [3.97, 7.778, 10.406], [1.533, 2.036, 8.476], [9.414, 9.45, 12.326], [8.243, 2.182, 8.686], [1.685, 5.39, 10.661], [2.145, 10.183, 7.498], [6.48, 2.259, 6.707], [1.544, 9.389, 11.047], [10.131, 0.107, 7.928], [10.202, 5.732, 7.002], [6.356, 1.603, 10.835], [7.892, 6.78, 6.289], [8.597, 5.654, 7.233], [3.987, 2.076, 7.516], [8.492, 9.428, 6.051], [9.171, 6.38, 11.141], [9.638, 6.668, 13.793], [4.022, 6.359, 9.692], [9.85, 4.299, 9.61], [5.31, 1.259, 7.148], [0.48, 10.253, 5.492], [3.723, 1.931, 10.088], [3.064, 2.584, 8.714], [1.321, 0.141, 10.049], [6.093, 6.012, 19.061], [2.675, 5.5, 9.349], [1.363, 4.998, 12.261], [7.921, 5.563, 11.805], [7.873, 6.249, 16.609], [0.38, 3.072, 17.567], [1.952, 9.218, 23.317], [7.173, 5.243, 21.496], [5.052, 2.504, 18.025], [8.957, 2.687, 19.577], [8.95, 9.218, 23.316], [5.32, 1.463, 20.98], [0.309, 9.324, 19.721], [3.702, 8.892, 25.13], [2.124, 8.532, 20.478], [10.363, 7.6, 20.547], [3.665, 10.537, 21.38], [1.947, 1.246, 23.116], [9.05, 1.211, 20.926], [6.949, 3.85, 17.519], [5.111, 8.428, 20.288], [5.451, 3.967, 23.316], [3.709, 2.609, 21.371], [8.952, 3.97, 23.319], [3.706, 9.413, 19.534], [8.842, 9.394, 16.147], [3.7, 1.199, 25.07], [0.2, 6.451, 25.081], [3.702, 10.331, 23.599], [3.972, 4.273, 17.908], [7.201, 6.45, 25.075], [1.952, 3.97, 23.314], [7.364, 7.792, 21.249], [3.562, 9.206, 17.393], [3.7, 5.819, 21.392], [5.652, 6.693, 21.044], [0.203, 3.64, 25.129], [3.33, 7.097, 18.949], [5.45, 7.746, 24.706], [0.2, 10.333, 23.6], [5.547, 1.593, 14.593], [7.199, 3.64, 25.131], [4.642, 0.769, 19.083], [0.2, 8.894, 25.129], [8.948, 1.246, 23.119], [0.27, 2.502, 21.321], [1.896, 6.563, 20.903], [5.992, 2.805, 19.686], [0.212, 10.43, 21.452], [0.094, 3.808, 19.816], [8.751, 6.523, 21.086], [8.95, 7.746, 24.707], [8.952, 6.498, 23.122], [3.702, 6.45, 25.078], [5.45, 2.495, 24.705], [5.448, 1.245, 23.12], [0.2, 1.2, 25.072], [2.124, 1.536, 21.09], [7.199, 8.891, 25.13], [2.053, 6.084, 16.481], [5.448, 6.493, 23.122], [0.221, 5.223, 21.406], [8.951, 2.495, 24.705], [1.95, 7.747, 24.71], [4.491, 3.243, 14.456], [3.139, 1.948, 16.996], [0.201, 5.085, 23.607], [5.452, 9.217, 23.314], [3.702, 5.084, 23.605], [7.201, 1.199, 25.077], [4.19, 9.482, 13.223], [7.201, 5.082, 23.604], [1.949, 6.498, 23.125], [1.951, 2.495, 24.702], [7.202, 10.333, 23.603], [3.7, 3.641, 25.13], [4.488, -0.022, 14.881], [1.589, 1.75, 17.79], [9.279, 10.518, 19.306], [1.183, 9.08, 15.321], [6.216, 8.809, 16.284], [0.19, 8.218, 17.743], [2.9, 5.725, 17.918], [10.642, 2.064, 13.344], [7.436, 5.398, 18.127], [5.134, 5.622, 13.565], [9.665, 2.608, 14.609], [7.18, 1.493, 13.35], [6.074, 1.713, 16.45], [9.062, 7.904, 16.995], [3.501, 8.19, 14.652], [4.592, 8.326, 16.212], [0.673, 0.535, 16.876], [8.065, 10.094, 11.672], [8.931, 5.325, 19.184], [1.528, 5.347, 19.173], [10.101, 0.234, 13.119], [1.886, 2.752, 19.426], [4.611, 6.671, 16.766], [9.929, 6.932, 15.345], [5.908, 8.346, 13.409], [8.616, 1.474, 17.232], [8.123, 7.91, 18.442], [7.18, 0.597, 21.401]]}, "run_times": ["melt and quench of 2 cells with the learned potential PET-MAD, 64 runs (172 atoms): 2,215 to 5,011 s each on 4 vCPUs (AMD EPYC, Intel Xeon).", "r²SCAN relaxation, 128 runs (172 atoms): 112 to 2,247 s each on 16 vCPUs (AMD EPYC, Intel Xeon).", "HSE06 single point, 4 runs (172 atoms): 556 to 752 s each on 16 vCPUs (AMD EPYC, Intel Xeon)."]}